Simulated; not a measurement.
{"formula": "Na6ZnSn2", "space_group": "C2/m", "property": "band gap", "method": {"name": "HSE06, without phonons or spin–orbit coupling, but for the values that name the coupling", "program": "dft"}, "notes": ["HSE06's band edges were sought on its k-mesh, at points where the ground state's bands lie at or near their edges, and where its own levels pointed to a narrower gap. So a place that symmetry doesn't fix is usually taken from those bands, and is only rough.", "The change that spin–orbit coupling makes to the gap is from HSE06 made self-consistent with it.", "Coordinates of k are in the reciprocal axes of the conventional cell."], "structure": {"cell": {"a": 10.017, "b": 5.459, "c": 9.329, "beta": 98.34}, "sites": [["Na", "4i", 0.1743, 0, 0.5916], ["Na", "4i", 0.2929, 0, 0.9305], ["Na", "4i", 0.4701, 0, 0.2729], ["Zn", "2a", 0, 0, 0], ["Sn", "4i", 0.145, 0, 0.2496]], "relaxed_in": "r²SCAN", "starting_structure": "a measured one from the Crystallography Open Database"}, "values": {"band_gap_eV": 0.17, "gap_type": "indirect", "valence_top_at": "zone-boundary point k = (0, 0, 0.5)", "conduction_bottom_at": "near k = (0, 0.58, 0)", "least_direct_gap_eV": 0.4, "least_direct_gap_at": "Γ", "band_gap_with_spin_orbit_eV": 0.15, "least_direct_gap_with_spin_orbit_eV": 0.39}, "ground_state": {"method": "r²SCAN", "program": "dft", "energy_above_hull_meV_per_atom": 0, "band_gap_eV": 0.09, "band_gap_with_spin_orbit_eV": 0.07, "magnetic_order": "none"}, "notes_on_the_results": {"on_the_method": {"known_error": "In our tests on 27 semiconductors to which it gave under 1 eV, HSE06 missed the measured gap by 0.2 eV on average."}}, "run_times": {"this_property": ["HSE06 single point with band energies, 3 runs (9 atoms): from 14 s (18 k-points, bands at 1 k-point) to 27 s (64 k-points, bands at 7 k-points) on 16 vCPUs (AMD EPYC), summing to 66 s.", "HSE06+SOC single point with band energies (9 atoms, 18 k-points, bands at 1 k-point): 61 s on 16 vCPUs (AMD EPYC).", "Together these used 34 vCPU-minutes."]}}